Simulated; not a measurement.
{"formula": "Sn3O4", "space_group": "P2_1/c", "property": "infrared spectrum", "method": {"name": "r²SCAN+rVV10, from the harmonic vibrations at Γ and the Born charges, with the response to a field in r²SCAN", "program": "dft", "known_error": "In our tests of r²SCAN on 200 measured infrared and Raman lines of 41 crystals, half of the frequencies were within 1.6% and nine in ten within 7%, soft ones worst, but no intensity was compared with a measurement."}, "notes": ["By symmetry, the optical modes are 9Ag + 9Bg, seen in Raman spectra alone; and 11Au + 10Bu, seen in infrared spectra alone.", "The lines are at their harmonic, transverse frequencies. Stability away from Γ wasn't calculated. Only some are described one by one, mostly the strongest. Intensities are areas, averaged over directions and for a mole of the formula as it's written. A relative one has the largest as 100, and is null where symmetry forbids the line. Brackets give the direction of the field that is absorbed. Only the main shares of the kinetic energy are given. A line with no motion named may still stretch bonds.", "The values leave out spin–orbit coupling.", "The remaining notes are on the crystal's structure and ground state.", "The gap in r²SCAN+rVV10 is typically 20 to 30% too narrow, by our tests."], "structure": {"cell": {"a": 8.142, "b": 4.843, "c": 5.751, "beta": 94.85}, "sites": [["Sn", "2a", 0, 0, 0], ["Sn", "4e", 0.3263, 0.0018, 0.7091], ["O", "4e", 0.0966, 0.1976, 0.7246], ["O", "4e", 0.2313, 0.6803, 0.5027]], "relaxed_in": "r²SCAN+rVV10", "starting_structure": "a calculated one from the Materials Cloud three-dimensional crystals database, as copied in the data set Massive Atomic Diversity"}, "values": {"infrared_active_lines": 21, "strongest_line_cm-1": 454, "its_intensity_km_per_mol": 1920, "total_intensity_km_per_mol": 6017, "highest_polar_longitudinal_frequency_cm-1": 684, "lines": [{"frequency_cm-1": 77, "symmetry": "Ag", "relative_intensity": null, "raman_active": true, "kinetic_energy": "Sn 94%"}, {"frequency_cm-1": 234, "symmetry": "Au (∥ b)", "relative_intensity": 8, "raman_active": false, "kinetic_energy": "O 71%, Sn 29%"}, {"frequency_cm-1": 249, "symmetry": "Bu (⊥ b)", "relative_intensity": 8, "raman_active": false, "kinetic_energy": "Sn 78%, O 22%"}, {"frequency_cm-1": 290, "symmetry": "Au (∥ b)", "relative_intensity": 8, "raman_active": false, "kinetic_energy": "Sn 75%, O 25%"}, {"frequency_cm-1": 454, "symmetry": "Bu (⊥ b)", "relative_intensity": 100, "raman_active": false, "kinetic_energy": "O 83%, Sn 17%", "motion": "stretches Sn–O"}, {"frequency_cm-1": 499, "symmetry": "Bu (⊥ b)", "relative_intensity": 23, "raman_active": false, "kinetic_energy": "O 93%", "motion": "stretches Sn–O"}, {"frequency_cm-1": 513, "symmetry": "Au (∥ b)", "relative_intensity": 26, "raman_active": false, "kinetic_energy": "O 95%", "motion": "stretches Sn–O"}, {"frequency_cm-1": 553, "symmetry": "Bu (⊥ b)", "relative_intensity": 65, "raman_active": false, "kinetic_energy": "O 93%", "motion": "stretches Sn–O"}, {"frequency_cm-1": 579, "symmetry": "Au (∥ b)", "relative_intensity": 45, "raman_active": false, "kinetic_energy": "O 93%", "motion": "stretches Sn–O"}, {"frequency_cm-1": 722, "symmetry": "Bg", "relative_intensity": null, "raman_active": true, "kinetic_energy": "O 99%", "motion": "stretches Sn–O"}], "all_absorbing_lines_cm-1": [89, 104, 118, 135, 149, 188, 210, 233, 234, 249, 268, 279, 290, 454, 489, 499, 513, 553, 579, 658, 682], "their_relative_intensities": [0, 0, 1, 0, 0, 3, 5, 7, 8, 8, 4, 6, 8, 100, 3, 23, 26, 65, 45, 1, 0]}, "ground_state": {"method": "r²SCAN+rVV10", "program": "dft", "energy_above_hull_meV_per_atom": 25, "magnetic_order": "none"}, "notes_on_the_results": {"notes": ["The Born charges, as means over directions and each element's atoms, are 3.29 for Sn and −2.47 for O."]}, "run_times": {"this_property": ["r²SCAN+rVV10 finite-difference Γ-point phonons with their ground state (14 atoms, 72 k-points): 6.4 min on 16 vCPUs (Intel Xeon).", "r²SCAN DFPT permittivity and Born charges with their ground state (14 atoms, 72 k-points, 480-point k-mesh for the field's response in a reduced basis): 3.5 min on 16 vCPUs (Intel Xeon).", "Together these used 2.6 vCPU-hours."]}}